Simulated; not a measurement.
{"formula": "Cu3O2(SeO4)", "space_group": "Cmcm", "property": "altermagnetism and spin splitting", "method": {"name": "r²SCAN+U (U = 3 eV on Cu)", "program": "dft", "known_error": "Its classing of a given order agreed with a second analysis for all 137 antiferromagnets in our tests, so it is as sure as the calculated order and structure."}, "notes": ["In the calculated order, spins are opposed in all of the Cu1–Cu1 pairs at 2.72 Å and in none of the Cu1–Cu2 pairs at 2.74 Å. An element's sites are numbered as they come in the structure. The real crystal's pattern can be another.", "The remaining notes are on the crystal's structure and ground state.", "In our tests on ten oxides and oxychlorides of divalent Cu, the gap in r²SCAN with a U missed measured ones by 0.4 eV on average, and was from 1.0 too narrow to 0.4 too wide.", "r²SCAN+U can choose the wrong magnetic order, or give one to a crystal that really has none."], "caution": "The crystal's structure or ground state is in some doubt; see the notes after the results.", "structure": {"cell": {"a": 7.784, "b": 12.485, "c": 5.257}, "sites": [["Cu", "4c", 0, 0.0279, 0.25], ["Cu", "8g", 0.1913, 0.4227, 0.25], ["Se", "4c", 0, 0.7006, 0.25], ["O", "8e", 0.1756, 0, 0], ["O", "8f", 0, 0.383, 0.0044], ["O", "8g", 0.1771, 0.7675, 0.25]], "relaxed_in": "r²SCAN+U (U = 3 eV on Cu)", "starting_structure": "a calculated one from the Alexandria database"}, "values": {"is_altermagnet": false, "largest_spin_moment_within_a_sphere_μB": 0.66, "best_other_order_less_best_altermagnet_meV_per_magnetic_atom": -26}, "ground_state": {"method": "r²SCAN+U", "program": "dft", "energy_above_hull_meV_per_atom": 62, "magnetic_order": "antiferromagnetic"}, "notes_on_the_results": {"notes": ["It isn't an altermagnet, since a translation takes one spin's atoms to the other's, which makes the two spins' bands the same at every k-point. Of the orders that were searched, the best altermagnet lies 26 meV per Cu higher. That compares the best order of each sort on the structure and k-points of the search's rougher runs, and so leaves out what each gains by relaxing.", "The remaining notes are on the crystal's structure and ground state.", "The crystal's relaxation moved far from the starting structure.", "The crystal's relaxation began in space group Cmc2_1 with 20 atoms in the primitive cell, and ended within 0.03 Å of the higher symmetry of space group Cmcm."]}}